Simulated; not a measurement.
{"formula": "AgNiRuF6", "space_group": "P-31c", "property": "orbital make-up of the electronic states", "method": {"name": "r²SCAN+U (U = 2.4 eV on Ni), with Löwdin's projections of the states", "program": "our DFT code", "known_error": "In our tests on eleven compounds of Cr to Ni, VASP's U, which acts on other orbitals than our DFT code's, gave the d states 1 to 9 points more of the valence edge, in one made the lowest empty state another band's, and moved the d states' centre up by up to 0.4 eV and the anion's p down by up to 0.6 in the five where those were compared, while another choice of orbitals often changes a share by 10 to 60% of itself."}, "notes": ["Our DFT code projects the states on free atoms' orbitals, made orthogonal by Löwdin's method, and our own script averages over energy, so counts and shares are approximate.", "A shell's centre is the mean energy of the middle 80% of its filled states, over all its element's atoms, and its marks are the means around their 10% and 90% points. Its count includes its share of the bonds, so a formally empty shell has one too.", "What a shell has below the lowest energy that is counted, as in the 2s bands of N, O and F, is left out, so its count can be short.", "Energies are from the valence-band top, and states are counted down to −12 eV. A shell may have gaps between its marks, so its centre is a mean and needn't be a level. Weight in a distant band can pull a mark far out, and the centre too.", "The U lowers the filled states of the shell that it acts on and raises the empty ones, so these figures depend on its size.", "The shares of the highest filled and the lowest empty state are means over any states that are degenerate with them. Those within 0.3 eV can differ, since a flatter band nearby can outweigh that state.", "The rest of the states lies in shells that aren't named, such as most elements' outer s, or in no orbital, as between the atoms. Most metals' empty p shells aren't projected on, so their neighbours' counts and shares take in part of that weight.", "The remaining notes are on the crystal's structure and ground state.", "r²SCAN+U can choose the wrong magnetic order, or give one to a crystal that really has none."], "caution": "The crystal's structure or ground state is in some doubt; see the notes after the results.", "structure": {"cell": {"a": 5.315, "c": 10.381}, "sites": [["Ag", "2b", 0, 0, 0], ["Ni", "2c", "1/3", "2/3", 0.25], ["Ru", "2d", "2/3", "1/3", 0.25], ["F", "12i", 0.0012, 0.3558, 0.6485]], "relaxed_in": "r²SCAN+U (U = 2.4 eV on Ni)", "starting_structure": "a calculated one from the Alexandria database"}, "values": {"filled_shells": {"Ag 4d": {"electrons_per_atom": 9.9, "centre_eV": -1.62, "lower_mark_eV": -2.7, "upper_mark_eV": -1.1}, "Ni 3d": {"electrons_per_atom": 8.2, "centre_eV": -4.05, "lower_mark_eV": -7.2, "upper_mark_eV": -2.8}, "Ru 4d": {"electrons_per_atom": 6.0, "centre_eV": -2.34, "lower_mark_eV": -7.2, "upper_mark_eV": -0.1}, "F 2p": {"electrons_per_atom": 5.6, "centre_eV": -5.62, "lower_mark_eV": -7.2, "upper_mark_eV": -3.5}}, "shares_within_0.3_eV_of_the_valence_band_top_percent": {"Ru 4d": 76, "F 2p": 18, "Ag 4d": 3, "Ni 3d": 1, "the rest": 2}, "shares_within_0.3_eV_of_the_conduction_band_bottom_percent": {"Ru 4d": 85, "F 2p": 12, "Ni 3d": 1, "the rest": 2}, "shares_of_the_highest_filled_state_percent": {"Ru 4d": 71, "F 2p": 19, "Ag 4d": 8, "Ni 3d": 1, "the rest": 1}, "shares_of_the_lowest_empty_state_percent": {"Ru 4d": 87, "F 2p": 10, "the rest": 3}, "other_spins_edge_below_the_valence_band_top_eV": 0.3, "other_spins_edge_above_the_conduction_band_bottom_eV": 1.38, "top_and_bottom_have_opposite_spins": false}, "ground_state": {"method": "r²SCAN+U", "program": "our DFT code", "energy_above_hull_meV_per_atom": 56, "magnetic_order": "ferromagnetic", "kind_of_order_is_decided_in_this_method": false}, "notes_on_the_results": {"notes": ["The remaining notes are on the crystal's structure and ground state.", "The magnetic order is undecided, since the lowest states are too close to rank with confidence.", "The gap depends on the order: in r²SCAN+U and on the same k-points, another state, with opposed spins and no net moment, has a gap that is 0.06 eV wider.", "The crystal has moments on Ru, which has no U, and in our tests on such compounds the gap in r²SCAN+U was typically a third of HSE06's.", "The ground state leaves out spin–orbit coupling, which is strong on Ru, and can change or remove the moments, and with them the order and any gap."]}, "run_times": {"this_property": ["Our DFT code, r²SCAN+U single point with density of states (18 atoms, 147 k-points, 864-point k-mesh for the density of states, spin-polarised): 42 s on 16 vCPUs (AMD EPYC)."]}}